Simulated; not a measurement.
{"formula": "RuSi4P4", "space_group": "P1", "property": "point defect", "of": {"defect": "P vacancy", "site": ["P", "1a", 0.1609, 0.0181, 0.3199]}, "method": {"name": "DD-RSH-CAM supercell at one k-point, with the atoms held where r²SCAN left them after a search in PBEsol, and corrected for its size", "program": "VASP 6.6.1, with our DFT code for the band gap and the permittivities, and pydefect 0.10.1 for the correction", "known_error": "This sort of defect wasn't checked systematically, but donors' levels deeper than 0.1 eV were 0.4 eV from measured ones on average, and anion vacancies' 0.2 eV."}, "notes": ["The remaining notes are on the crystal's structure and ground state.", "The gap in r²SCAN is typically 20 to 30% too narrow, by our tests."], "caution": "Some of these results are doubtful; see the notes after them.", "structure": {"cell": {"a": 4.952, "b": 5.652, "c": 6.181, "alpha": 85.5, "beta": 68.24, "gamma": 70.65}, "sites": [["Ru", "1a", 0, 0, 0], ["Si", "1a", 0.2375, 0.3455, 0.4333], ["Si", "1a", 0.3599, 0.5967, 0.8812], ["Si", "1a", 0.6713, 0.777, 0.2267], ["Si", "1a", 0.845, 0.974, 0.6902], ["P", "1a", 0.1609, 0.0181, 0.3199], ["P", "1a", 0.3425, 0.2297, 0.7592], ["P", "1a", 0.6209, 0.4132, 0.1237], ["P", "1a", 0.7677, 0.6447, 0.5643]], "relaxed_in": "r²SCAN", "starting_structure": "a calculated one from the Materials Project"}, "values": {"host_band_gap_eV": 2.09, "stable_charges": [1, 0, -1, -2, -3], "transition_levels": [{"charges": "+1/0", "above_valence_band_eV": 0.98, "below_conduction_band_eV": 1.11}, {"charges": "0/-1", "above_valence_band_eV": 1.14, "below_conduction_band_eV": 0.95}, {"charges": "-1/-2", "above_valence_band_eV": 1.75, "below_conduction_band_eV": 0.34}, {"charges": "-2/-3", "above_valence_band_eV": 1.78, "below_conduction_band_eV": 0.31}]}, "ground_state": {"method": "r²SCAN", "program": "our DFT code", "energy_above_hull_meV_per_atom": 0, "magnetic_order": "none"}, "notes_on_the_results": {"notes": ["Charges from +3 to −3 were calculated, in a supercell of 54 atoms whose images lie 9.6 Å apart. There, at one mean-value k-point, away from Γ, VASP relaxed 23 defect structures with PBEsol, and then, with r²SCAN, the best at each charge that the defect held. A relaxation stops, often at its first step in the second functional, once it is predicted to gain under 4 meV more in the first or 8 meV in the second, and that gain is counted. One that runs out of steps may have up to 50 meV left. The size correction (after Kumagai and Oba) uses a static permittivity of 15.4 to 17.8 by axis. Of three sites it is on the one that is lowest at a charge of +1, by 0.09 and 0.33 eV in PBEsol. Its other charges were started only there, and on another site its levels may differ. Of the four sites that P has, only three were calculated.", "VASP then ran DD-RSH-CAM on five of the defect's structures and on the perfect cell, with the atoms held. Those are the states that were stable in r²SCAN or might become so, and the hybrid hasn't tested any other charge. The valence-band top is the perfect cell's highest level, moved by r²SCAN's step from its k-point to the true top, and the gap of 2.1 eV is DD-RSH-CAM's by our DFT code. DD-RSH-CAM's share of exact exchange falls from 100% at short range to 7% at long range, which is the inverse of the crystal's electronic permittivity, and is half way between at 0.4 Å. Where a band edge is made of d levels whose shell isn't full, DD-RSH-CAM's gap can be far too wide: by 1 to 3 eV in the monoxides from MnO to NiO (Liu et al., 2020, J. Phys.: Condens. Matter 32, 015502). In our tests it is 0.7 eV too wide in TiO₂, whose shell is empty, and in LiCoO₂, whose cobalt has no moment, it is 6.5 eV where HSE06 gives 4.2.", "As the Fermi level rises through the gap, the defect's charge goes from +1 to 0, then −1, then −2, then −3. (+1/0) lies 0.98 eV above the valence-band top and 1.11 eV below the conduction-band bottom. (0/−1) lies 1.14 eV above the valence-band top and 0.95 eV below the conduction-band bottom. (−1/−2) lies 1.75 eV above the valence-band top and 0.34 eV below the conduction-band bottom. (−2/−3) lies 1.78 eV above the valence-band top and 0.31 eV below the conduction-band bottom.", "Counting from the valence-band top, the study from r²SCAN's energies, in HSE06's gap of 2.2 eV, has (+1/0) at 1.09 eV; (0/−1) at 1.28 eV; (−1/−2) at 1.86 eV; (−2/−3) at 1.91 eV. That puts (+1/0) 1.15 eV, (0/−1) 0.96 eV, (−1/−2) 0.38 eV and (−2/−3) 0.33 eV below HSE06's conduction-band bottom.", "At a charge of +1, its 3 nearest Si (at first 2.22 to 2.31 Å away) move by up to 0.2 Å outwards and 0.4 Å inwards, and its nearest Ru (at first 2.41 Å away) moves about 0.1 Å outwards. At a charge of 0, with one unpaired electron and 58% of the atoms' spin on two Ru and one Si, its 3 nearest Si (at first 2.22 to 2.31 Å away) move by up to 0.5 Å inwards, and its nearest Ru (at first 2.41 Å away) moves about 0.1 Å outwards, and two Si have formed a bond of 2.66 Å. At a charge of −1, its 3 nearest Si (at first 2.22 to 2.31 Å away) move by 0.1 to 0.6 Å inwards, and its nearest Ru (at first 2.41 Å away) moves about 0.1 Å outwards, and two Si have formed a bond of 2.46 Å. At a charge of −2, with one unpaired electron and 55% of the atoms' spin on one Ru, its 3 nearest Si (at first 2.22 to 2.31 Å away) move by 0.1 to 0.8 Å inwards, and its nearest Ru (at first 2.41 Å away) moves about 0.1 Å outwards, and 3 atoms have between them formed 2 Si–Si bonds of 2.44 to 2.55 Å. At a charge of −3, one Si atom nearby moves 1.8 Å, into the empty site, and then has 2 Si at 2.38 Å, 1 Ru at 2.52 Å and 1 P at 2.80 Å.", "At a charge of −3 it has in effect become Si on P's site beside a vacancy of Si. No barrier to that change was calculated, so a plain vacancy may persist, with other levels. Only the nearest neighbours are listed, so longer bonds may be left out.", "The charges 0 and −2 are stable by 0.08 eV at most, which is within this method's error, so they may not all be stable."]}, "run_times": {"this_property": ["Our DFT code, r²SCAN DFPT permittivity and Born charges with their ground state (9 atoms, 120 k-points, further k-points of its own for the field's response): 33 s on 16 vCPUs (AMD EPYC).", "Our DFT code, RPA@r²SCAN dielectric matrix at one q-point with its ground state (9 atoms, 4 k-points, 632 empty bands, 150 eV screening cutoff): 14 s on 16 vCPUs (AMD EPYC).", "Our DFT code, DD-RSH-CAM single point (9 atoms, 75 k-points): 1.8 min on 16 vCPUs (AMD EPYC).", "Our DFT code, DD-RSH-CAM's screened stand-in single point with band energies (9 atoms, 75 k-points, bands at 9 k-points): 2.4 min on 16 vCPUs (AMD EPYC).", "Our DFT code, r²SCAN single point (9 atoms, 75 k-points): 9 s on 4 vCPUs (AMD EPYC).", "Our DFT code, HSE06 single point with band energies (9 atoms, 75 k-points, bands at 9 k-points): 2.1 min on 16 vCPUs (AMD EPYC).", "Our DFT code, r²SCAN single point with band energies (9 atoms, 150 k-points, bands at 4 k-points): 15 s on 4 vCPUs (AMD EPYC).", "Our DFT code, r²SCAN DFPT Γ-point phonons, permittivity and Born charges with their ground state (9 atoms, 120 k-points, further k-points of its own for the field's response): 59 s on 16 vCPUs (AMD EPYC).", "pydefect, finite-size charge corrections, 28 runs: 2 to 4 s each on 4 vCPUs, summing to 65 s.", "Its runs, timed or not, include those on the perfect crystal, and the semilocal search for the defect's structures."]}}